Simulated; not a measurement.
{"formula": "CaCu2S2", "space_group": "Pnma", "property": "refractive index and optical absorption", "method": {"name": "r²SCAN by independent particles, moved to HSE06's gap, without excitons, local fields, phonons or spin–orbit coupling", "program": "dft", "known_error": "In our tests on 54 crystals with direct gaps over 1.2 eV, it missed the refractive index measured below the gap by 3% on average, while Abbe numbers were about a quarter too high, and absorption near the edge was often only half the measured."}, "notes": ["The onsets share the error of HSE06's gap. In our tests on 80 compounds of Cu or Ag, HSE06 missed the measured gap by 0.35 eV on average, and was usually too narrow.", "The remaining notes are on the crystal's structure and ground state.", "r²SCAN puts Cu's and Ag's filled d levels too high, so such a compound's gap is typically 0.6 to 1.1 eV too narrow, and can close."], "caution": "Some of these results are doubtful; see the notes after them.", "structure": {"cell": {"a": 9.216, "b": 3.796, "c": 9.694}, "sites": [["Ca", "4c", 0.2432, 0.25, 0.1889], ["Cu", "4c", 0.4302, 0.25, 0.4482], ["Cu", "4c", 0.4441, 0.25, 0.9131], ["S", "4c", 0.0166, 0.25, 0.8149], ["S", "4c", 0.1812, 0.25, 0.4772]], "relaxed_in": "r²SCAN", "starting_structure": "a guess, made by putting other elements into another crystal's structure, and relaxing or resizing it with learned potentials"}, "values": {"refractive_index_at_long_wavelengths": 2.72, "electronic_permittivity": 7.41, "refractive_index_at_589_nm": 3.08, "refractive_index_at_589_nm_by_polarisation": {"along a": 3.04, "along b": 3.11, "along c": 3.09}, "birefringence_at_long_wavelengths": 0.104, "birefringence_at_589_nm": 0.068, "abbe_number": null, "onset_of_direct_absorption_at_1_per_μm_eV": 2.03, "onset_above_band_gap_eV": 0.07, "onset_of_direct_absorption_at_10_per_μm_eV": 2.74, "direct_absorption_at_589_nm_per_μm": 1.6, "efficiency_of_an_ideal_solar_cell_0.5_μm_thick_by_direct_absorption_percent": 21.1}, "ground_state": {"method": "r²SCAN", "program": "dft", "energy_above_hull_meV_per_atom": 56, "magnetic_order": "none"}, "notes_on_the_results": {"notes": ["Every transition is moved up by 0.76 eV, which makes the least direct gap 1.96 eV, as in HSE06. That is also its band gap.", "The transition across r²SCAN's least direct gap, at Γ, is allowed: its Kane energy 2|p|²/m is 1.09 eV, as a mean over polarisations (0.00 along a, 3.3 along b and 0.00 along c).", "Some polarisation reaches 1 per μm at 1.97 eV, and at 2.35 eV all of them do, a spread of 0.38 eV. By axis, it is first reached at 2.34 eV along a, 1.97 eV along b and 2.35 eV along c.", "Up to 9 eV, the mean ε₂, smoothed by 0.1 eV, has peaks of 10 at 4.2 eV and 8.1 at 8.0 eV.", "Light of 589 nm lies above the direct gap, so the index there is the real part of a complex one, which we haven't tested and which can change fast with the wavelength. The mean index rises by 0.2293 from 656 to 486 nm, for an Abbe number of 9.1, which doesn't count, since the crystal absorbs at or near those wavelengths.", "Sunlight (AM1.5G) offers 15.4 mA/cm² above the band gap of 1.96 eV, of which a film 500 nm thick on a mirror, with no reflection at its front, absorbs 13.8. With only the radiative loss of a perfect absorber with that gap, a film's efficiency would be 21.1%.", "The remaining notes are on the crystal's structure and ground state.", "Another structure of this formula, a measured one (COD 4001658) in space group P-3m1, lies 39 meV per atom below the crystal."]}, "run_times": {"this_property": ["HSE06 single point with band energies (20 atoms, 63 k-points, bands at 3 k-points): 47 s on 16 vCPUs (AMD EPYC).", "r²SCAN single point with independent-particle optics (20 atoms, 60 k-points, 30-point k-mesh for the optics, 209 bands, k·p interpolation between the k-points): 2.9 min on 4 vCPUs (Intel Xeon).", "r²SCAN single point with independent-particle optics (20 atoms, 60 k-points, 1 k-point for the optics, 47 empty bands): 55 s on 4 vCPUs (Intel Xeon).", "Together these used 28 vCPU-minutes."]}}